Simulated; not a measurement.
{"property": "adsorption energy", "adsorbate": "CF", "adsorbate_name": "carbon monofluoride", "adsorbate_formula": "CF", "surface": "bare Cu(111)", "series": ["Adsorption of CFx on bare Cu(111), changing the number of F", "Adsorption of CF on the close-packed faces of bare metals, changing the metal", "Adsorption of CF on the metals, nitrides and oxides that meet in selective deposition, changing the surface"], "definition": "The energy of the slab with one adsorbate, less those of the relaxed clean slab and the free adsorbate, so that a negative one means binding. It has no zero-point, thermal or spin–orbit term.", "method": "Plane-wave PAW DFT, with a dipole correction and Gaussian smearing of 0.2 eV, extrapolated to none. r²SCAN+rVV10 relaxed the slabs at a cutoff of 570 eV with a shifted 2×2 mesh, and their energies are single points with a shifted 4×4 mesh. rev-vdW-DF2, vdW-DF2 and RPBE each relaxed the lowest structure and its references again, with no search of its own (so a looser form may be lower in it) and with the slab scaled to its own lattice, at 510 eV (570 for vdW-DF2). The free adsorbate is in a box, at Γ with 0.01 eV of smearing. The DFT code's cutoffs are the middle of a smooth edge, and its single points have its search for lower electronic states. The slab's runs have no spin, and that with the adsorbate was tested for a magnetic state.", "slab": "The slab was cut from the bulk crystal, with 4 atomic layers. The lowest 2 are held at the bulk's places. Its cell has 64 Cu, and one adsorbate on one side, which is 1.14 per nm².", "search": "The learned potential PET-MAD with D3 and another learned potential proposed poses from 208 starts and 24 further moves. DFT took a few steps in 7 trials, and went on to relax 2. The search was for the whole molecule, and didn't look for its reactions, whose products may lie much lower. Starts were put in contact, so a barrier may lie between the gas and a structure here.", "known_errors": "Against 21 measured energies of atoms, CH₃, CO and NO on late transition metals, most at a higher coverage than ours, r²SCAN+rVV10 failed our check. It missed them by 0.55 eV on average (23% of their mean), always binding too strongly, and changes between like cases by 0.14 eV (38%). The other methods' errors in the energies were 20% in rev-vdW-DF2, 8% in vdW-DF2 and 8% in RPBE. For CO and NO alone r²SCAN+rVV10's error was 51%, and it put CO on another site on 4 of 5 metals where it is measured on top. None of those adsorbates had F. Against the RPA on its own structures, on Cu, Ru, Mo and TiN, r²SCAN+rVV10 bound molecules more strongly by 0.42 eV on average (44%, in 38 cases), and atoms and radicals by 0.45 eV (12%, in 17). rev-vdW-DF2 did so by 21% and 13%. In 70 random cases, two searches that were at least as thorough as this one differed by over 0.05 eV in five (by up to 1.2 eV, or about 50%), and in a sixth only one of them found a minimum with the molecule whole. So a lower structure is missed in a few per cent or more. In 25 cases, 1.3 to 2 times the area moved the energy by 0.02 eV on average (1%), and 0.19 at most. On ten metallic faces two more held layers moved CO's and O's energies by 0.06 eV on average (2%), and by 0.13 at most.", "adsorption_energy_eV": {"r²SCAN+rVV10": -3.53, "rev-vdW-DF2": -3.4, "vdW-DF2": -2.61, "RPBE": -2.9}, "agreement": "The 4 functionals agree on the sign. They span 0.92 eV, or 26% of r²SCAN+rVV10's value.", "in_r²SCAN+rVV10": {"geometry": {"about": "A bond here is a distance within 0.4 Å of the sum of two covalent radii, or 0.3 Å with H.", "binding": "Its C is bonded to 3 Cu of the surface, in a hollow with no atom of the next layer beneath it.", "bonds_to_the_surface": {"adsorbate C to surface Cu": {"ang": [1.91, 1.91, 1.92], "bond_index_ICOBI": [0.43, 0.43, 0.43]}}, "height_of_its_lowest_C_over_the_outermost_Cu_ang": 1.24, "its_most_changed_bonds_free_and_adsorbed_ang": {"C–F": [[1.275, 1.314]]}, "largest_move_in_the_slab_but_for_H_ang": {"Cu": 0.1}, "shortest_distance_to_its_periodic_images_ang": 10.07}, "parts_of_the_energy_eV": {"straining_the_slab": 0.07, "straining_the_adsorbate": 0.03, "joining_the_two_in_those_shapes": -3.63}, "rVV10's_term_within_the_whole_eV": -0.16, "bader_charges_e": {"net_on_the_adsorbate's_atoms": -0.5, "at_its_closest_bonds_before_and_after": {"adsorbate C": [0.68, 0.16], "surface Cu": [-0.03, 0.13]}}, "dipole_of_the_free_adsorbate_debye": 0.84, "work_function_clean_and_covered_eV": [4.93, 5.0], "d_band_centre_of_the_clean_site_from_the_fermi_level_eV": {"Cu": -2.6}, "moments_muB": {"free_adsorbate": 1.0, "clean_slab": 0.0, "slab_with_the_adsorbate": 0.0, "of_which_on_the_adsorbate_by_hirshfeld": 0.0}, "vibrations": {"about": "Harmonic and unscaled. The slab is fixed but for atoms bonded to the adsorbate (unless 6.5 or more times as heavy as their partner), so some modes are partly the slab's. The zero-point change is with all of it fixed. The adsorbed list has only modes with over 12% of their kinetic energy on the adsorbate. Modes against the surface are rough, and those under 100 cm⁻¹ aren't listed.", "free_per_cm": [1294], "adsorbed_per_cm": [1181, 440, 417, 396, 204, 203, 190, 124], "change_of_zero_point_energy_on_adsorption_eV": 0.08}, "other_relaxed_structures": [{"binding": "Its C is bonded to 3 Cu of the surface, in a hollow with an atom of the next layer beneath it.", "closest_bonds": ["adsorbate C to surface Cu, 1.91 Å", "adsorbate C to surface Cu, 1.91 Å"], "energy_from_the_same_zero_eV": -3.48}], "structure": {"about": "In Å, from the slab's nearest atom, with z along the outward normal.", "cell_ang": [[10.07, 0.0, 0.0], [-5.035, 8.721, 0.0], [0.0, 0.0, 23.0]], "adsorbate": ["C 0.03 1.50 1.18", "F 0.02 1.50 2.50"], "nearest_atoms_of_the_slab": ["Cu 0.00 0.00 0.00", "Cu 1.31 2.27 0.00", "Cu -1.28 2.25 0.01", "Cu 2.54 0.05 -0.08", "Cu -2.52 0.04 -0.08", "Cu 0.01 4.43 -0.08", "Cu -1.23 0.77 -2.11", "Cu 0.02 2.95 -2.11", "Cu 1.27 0.78 -2.11", "Cu 1.27 -2.14 -0.08"]}}, "as_the_other_functionals_relaxed_it": {"rev-vdW-DF2": {"lattice_longer_by_percent": 1.3, "bond_from_its_C_to_Cu_ang": 1.92}, "vdW-DF2": {"lattice_longer_by_percent": 5.4, "bond_from_its_C_to_Cu_ang": 1.95}, "RPBE": {"lattice_longer_by_percent": 3.2, "bond_from_its_C_to_Cu_ang": 1.94}}, "orbital_levels_from_the_vacuum_eV": {"about": "An empty level within 1.2 eV of the vacuum is left out.", "r²SCAN+rVV10": {"free_adsorbate": {"highest_filled": -5.08, "lowest_empty": -3.77}}}, "runs_below": "They are those on the slab with its adsorbate, and any that ran out of memory. The references' had like inputs, and are left out with their warnings. The first steps were stopped after six on purpose, which the DFT code can call a failure.", "run_times": ["relaxations with a learned potential, and not DFT (66 atoms): 13 s on one shared H100.", "search for poses with the learned potential PET-MAD-S 1.6.0 and D3 (66 atoms): 445 s on 16 vCPUs (AMD EPYC).", "r²SCAN+rVV10 first steps from several poses in the DFT code, 2 runs (66 atoms): 1,194 to 1,357 s each on 8 vCPUs (AMD EPYC).", "r²SCAN+rVV10 forces at displaced structures, for vibrations, in the DFT code (66 atoms): 1,815 s on 8 vCPUs (AMD EPYC).", "r²SCAN+rVV10 single point (66 atoms): 942 s on 16 vCPUs (AMD EPYC).", "r²SCAN+rVV10 single point (66 atoms): 421 s on 8 vCPUs (AMD EPYC).", "rev-vdW-DF2 relaxation (66 atoms): 84 s on 8 vCPUs (AMD EPYC).", "rev-vdW-DF2 single point (66 atoms): 142 s on 8 vCPUs (AMD EPYC).", "vdW-DF2 relaxation (66 atoms): 134 s on 8 vCPUs (AMD EPYC).", "vdW-DF2 single point (66 atoms): 151 s on 16 vCPUs (Intel Xeon).", "RPBE relaxation (66 atoms): 70 s on 8 vCPUs (AMD EPYC).", "RPBE single point (66 atoms): 58 s on 16 vCPUs (AMD EPYC)."]}